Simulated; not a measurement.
{"formula": "C4H12CuN8", "space_group": "P-1", "property": "electric field gradients and quadrupole couplings", "method": {"name": "r²SCAN+rVV10", "program": "dft", "known_error": "In our tests on 74 crystals, none a known magnet or with a U, 83 quadrupole couplings lay typically 10% from the measured ones, but small ones can be far off, and in four salts with nearly degenerate d orbitals Fe's Mössbauer splittings were mostly 1.6 to 3 times too large."}, "notes": ["The gradients are for atoms at rest. Vzz is the tensor's principal value of largest size. A coupling is the size of eQVzz/h, for the isotope's tabulated quadrupole moment Q (Stone, IAEA, INDC(NDS)-0833, 2021). A site's number counts its element's sites in the structure's order.", "The gradients are those of the magnetic state, whose order, uneven filling of the orbitals or slight distortion can give a site a gradient or an asymmetry that the structure's symmetry forbids. Where it makes a site's atoms differ, the largest is given. An NQR line leaves out the hyperfine field of that order, which would split it.", "Our tests had no ²H, and no ¹⁴N in a molecule. Where water or a CH₃, NH₃ or NH₄ group turns, a measured coupling is an average, and can be far smaller.", "The remaining notes are on the crystal's structure and ground state.", "r²SCAN makes azides too stable beside N₂. So an azide can seem stable though the real one would release energy by giving off N₂.", "Without a U, the gap in r²SCAN+rVV10 of a compound with moments on an open d shell can be several times too narrow.", "r²SCAN+rVV10 can choose the wrong magnetic order, or give one to a crystal that really has none."], "caution": "Some of these results are doubtful; see the notes after them.", "values": {"sites": {"Cu": {"Vzz_1e21_V_per_m2": -9.01, "asymmetry": 0.12, "Vzz_axis": "at 84° to its shortest bond (to N)", "isotope": "63Cu", "quadrupole_coupling_size_MHz": 47.9, "highest_NQR_line_MHz": 24.0}, "C1": {"Vzz_1e21_V_per_m2": 2.73, "asymmetry": 0.36}, "C2": {"Vzz_1e21_V_per_m2": 2.48, "asymmetry": 0.19}, "C3": {"Vzz_1e21_V_per_m2": 0.47, "asymmetry": 0.96}, "C4": {"Vzz_1e21_V_per_m2": 2.95, "asymmetry": 0.15}, "N1": {"Vzz_1e21_V_per_m2": 5.76, "asymmetry": 0.37, "isotope": "14N", "quadrupole_coupling_size_MHz": 2.85, "highest_NQR_line_MHz": 2.4}, "N2": {"Vzz_1e21_V_per_m2": 6.0, "asymmetry": 0.24, "isotope": "14N", "quadrupole_coupling_size_MHz": 2.97, "highest_NQR_line_MHz": 2.4}, "N3": {"Vzz_1e21_V_per_m2": -1.07, "asymmetry": 0.31, "isotope": "14N", "quadrupole_coupling_size_MHz": 0.529, "highest_NQR_line_MHz": 0.437}, "N4": {"Vzz_1e21_V_per_m2": -5.26, "asymmetry": 0.51, "isotope": "14N", "quadrupole_coupling_size_MHz": 2.6, "highest_NQR_line_MHz": 2.28}, "N5": {"Vzz_1e21_V_per_m2": -6.13, "asymmetry": 0.43, "isotope": "14N", "quadrupole_coupling_size_MHz": 3.03, "highest_NQR_line_MHz": 2.59}, "N6": {"Vzz_1e21_V_per_m2": -0.88, "asymmetry": 0.71, "isotope": "14N", "quadrupole_coupling_size_MHz": 0.432, "highest_NQR_line_MHz": 0.401}, "N7": {"Vzz_1e21_V_per_m2": -2.65, "asymmetry": 0.52, "isotope": "14N", "quadrupole_coupling_size_MHz": 1.31, "highest_NQR_line_MHz": 1.15}, "N8": {"Vzz_1e21_V_per_m2": -2.49, "asymmetry": 0.71, "isotope": "14N", "quadrupole_coupling_size_MHz": 1.23, "highest_NQR_line_MHz": 1.14}, "H1": {"Vzz_1e21_V_per_m2": 2.69, "asymmetry": 0.05, "isotope": "2H", "quadrupole_coupling_size_MHz": 0.186, "highest_NQR_line_MHz": 0.142}, "H2": {"Vzz_1e21_V_per_m2": 2.66, "asymmetry": 0.06, "isotope": "2H", "quadrupole_coupling_size_MHz": 0.184, "highest_NQR_line_MHz": 0.141}, "H3": {"Vzz_1e21_V_per_m2": 2.57, "asymmetry": 0.07, "isotope": "2H", "quadrupole_coupling_size_MHz": 0.178, "highest_NQR_line_MHz": 0.136}, "H4": {"Vzz_1e21_V_per_m2": 3.01, "asymmetry": 0.11, "isotope": "2H", "quadrupole_coupling_size_MHz": 0.208, "highest_NQR_line_MHz": 0.161}, "H5": {"Vzz_1e21_V_per_m2": 2.8, "asymmetry": 0.02, "isotope": "2H", "quadrupole_coupling_size_MHz": 0.194, "highest_NQR_line_MHz": 0.146}, "H6": {"Vzz_1e21_V_per_m2": 2.66, "asymmetry": 0.05, "isotope": "2H", "quadrupole_coupling_size_MHz": 0.184, "highest_NQR_line_MHz": 0.14}, "H7": {"Vzz_1e21_V_per_m2": 3.42, "asymmetry": 0.07, "isotope": "2H", "quadrupole_coupling_size_MHz": 0.236, "highest_NQR_line_MHz": 0.181}, "H8": {"Vzz_1e21_V_per_m2": 3.14, "asymmetry": 0.09, "isotope": "2H", "quadrupole_coupling_size_MHz": 0.217, "highest_NQR_line_MHz": 0.168}, "H9": {"Vzz_1e21_V_per_m2": 2.73, "asymmetry": 0.02, "isotope": "2H", "quadrupole_coupling_size_MHz": 0.189, "highest_NQR_line_MHz": 0.142}, "H10": {"Vzz_1e21_V_per_m2": 2.68, "asymmetry": 0.07, "isotope": "2H", "quadrupole_coupling_size_MHz": 0.185, "highest_NQR_line_MHz": 0.142}, "H11": {"Vzz_1e21_V_per_m2": 2.77, "asymmetry": 0.07, "isotope": "2H", "quadrupole_coupling_size_MHz": 0.192, "highest_NQR_line_MHz": 0.147}, "H12": {"Vzz_1e21_V_per_m2": 2.76, "asymmetry": 0.07, "isotope": "2H", "quadrupole_coupling_size_MHz": 0.191, "highest_NQR_line_MHz": 0.146}}}, "structure": {"cell": {"a": 6.665, "b": 7.089, "c": 9.967, "alpha": 109.15, "beta": 93.19, "gamma": 101.29}, "sites": [["Cu", "2i", 0.1898, 0.1986, 0.0607], ["C", "2i", 0.1341, 0.2347, 0.363], ["C", "2i", 0.1409, 0.5615, 0.3101], ["C", "2i", 0.2189, 0.4651, 0.4116], ["C", "2i", 0.4426, 0.118, 0.2845], ["N", "2i", 0.1098, 0.2628, 0.8835], ["N", "2i", 0.1769, 0.9084, 0.9346], ["N", "2i", 0.2241, 0.2619, 0.7955], ["N", "2i", 0.2256, 0.4974, 0.1734], ["N", "2i", 0.229, 0.1209, 0.2403], ["N", "2i", 0.2997, 0.8141, 0.9527], ["N", "2i", 0.3301, 0.2638, 0.7073], ["N", "2i", 0.4175, 0.7184, 0.9656], ["H", "2i", 0.0273, 0.4851, 0.7126], ["H", "2i", 0.032, 0.8027, 0.6712], ["H", "2i", 0.1614, 0.1805, 0.4522], ["H", "2i", 0.1409, 0.9738, 0.2019], ["H", "2i", 0.1752, 0.5351, 0.5174], ["H", "2i", 0.1823, 0.7294, 0.3594], ["H", "2i", 0.1624, 0.5558, 0.105], ["H", "2i", 0.3811, 0.5597, 0.1905], ["H", "2i", 0.3875, 0.5018, 0.4248], ["H", "2i", 0.453, 0.0821, 0.3832], ["H", "2i", 0.4562, 0.7328, 0.6974], ["H", "2i", 0.4953, 0.0028, 0.2012]], "relaxed_in": "r²SCAN+rVV10", "starting_structure": "a measured one from the Crystallography Open Database"}, "ground_state": {"method": "r²SCAN+rVV10", "program": "dft", "energy_above_hull_meV_per_atom": 261, "magnetic_order": "antiferromagnetic"}, "notes_on_the_results": {"notes": ["By Löwdin's projections, Cu's d orbitals hold 9.38 electrons, and dxy + dx²−y² − (dxz + dyz)/2 − dz² is −0.51, with z along the axis of Vzz. These counts move charge from anions to cations, so they compare only between sites with like neighbours, and to about 0.03 electron. A positive imbalance makes Vzz more positive, but uneven p orbitals, which aren't counted, often outweigh it.", "Where the asymmetry is near 1, Vzz's sign and axis say little.", "The remaining notes are on the crystal's structure and ground state.", "The crystal's relaxation moved far from the starting structure.", "Its volume ends 8% smaller than in the measured structure from which it began. The calculation leaves out thermal and zero-point expansion."]}, "run_times": {"this_property": ["r²SCAN+rVV10 single point with electric field gradients (100 atoms, 60 k-points, spin-polarised): 2.1 min on 16 vCPUs (AMD EPYC).", "r²SCAN+rVV10 single point (100 atoms, 60 k-points, spin-polarised): 2.9 min on 16 vCPUs (AMD EPYC).", "Together these used 79 vCPU-minutes."]}}